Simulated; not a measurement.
{"conductor": "TiSi2 (C54)", "space_group": "Fddd", "boundary": "(113) twin boundary", "disorientation_deg": 69, "guest": "Sn in place of Ti", "series": ["The resistance that guests add to the (113) twin boundary of TiSi2 (C54)", "The resistance that Sn adds to conductors' grain boundaries"], "method": "Landauer transmission at zero bias between two semi-infinite perfect crystals, from plane-wave PAW DFT in our DFT code, in r²SCAN, PBEsol and LAK (the meta-GGA of Lebeda, Aschebrock and Kümmel), all on one structure. The junction's potential comes from a slab of 128 atoms, with about 15 Å or more of each crystal, k-points that span 38 Å or more, a Gaussian smearing of 0.1 eV and no search for lower electronic states. Each crystal's potential comes from a bulk run of its own. The plane waves fade out smoothly around 360 eV in r²SCAN, 330 eV in PBEsol and 570 eV in LAK. The conductance per area, G, is averaged over the electrons' energies at 300 K, with the atoms at rest, and is summed over 796 inequivalent k-points in r²SCAN, which the program refined. With G₁ and G₂ the perfect crystals' ballistic conductances, the specific resistance is 1/G − (1/G₁ + 1/G₂)/2, a formula that takes the arriving electrons' directions to be randomised. 1 fΩ m² is 10⁻¹⁵ Ω m². Those sizes and methods are of the cell with 2.79 guests per nm². The clean boundary has the same cutoffs, in its own repeat.", "structure_found_by": "The clean boundary is flat, ordered and at 0 K. 7,218 trials on interatomic potentials, ranked by the learned potential PET-MAD, proposed its forms, at the crystal's own composition. r²SCAN relaxed the best in a periodic bicrystal, whose boundaries are about 14 Å apart, and this is the lowest that ended soundly, or the simplest that ties with it. It was then set between two perfect crystals at r²SCAN's lattice, which were held at the offset of that bicrystal's grains, and r²SCAN relaxed the 20 Å between them again, in a slab with about 7 Å or more of each. At 1.4 guests per nm², a learned potential proposed the guest's sites, r²SCAN relaxed 6 of them, and the lowest sound one was taken. Each denser cell starts from that site in a smaller repeat, with no new search, so it needn't be the lowest form at its coverage, and whether it would form wasn't calculated. Every cell was relaxed as a bicrystal with guests at one of its two boundaries, whose grains could part and slide, and then between perfect crystals as the clean one was. The guests are an ordered array, and not a random one. The dilute guest had no moment over 0.1 μB, so no cell has spin.", "tests": "On 15 ordered grain boundaries in 11 conductors, 25 Å of each crystal in the slab changed the resistance by at most 0.5%. Relaxing a region about 10 Å thicker around each of those boundaries changed its resistance by at most 2%. As a second code, SIESTA with TBtrans repeated 200 of our smaller ordered boundaries in PBEsol, on the same structures and by the same formula. Of those, 95 had a guest, and 183 were drawn at random. It gave no result on 2 more. Our DFT code's whole resistance differed from SIESTA's by a median 1.3%, and by at most 20%. In seven null tests, in which the guest was the host's own atom in a shaken supercell, the resistance came within 1.5% of the clean boundary's, and our margin for a real change is twice that. Without the refined run, what the guests add in the main method moved by a median 0.2% of the clean boundary's resistance, and by at most 3%, in 51 cells of 19 cases. A null test at copper's coherent twin was then 3.6% off, so without that run the margin is 7% at a boundary that reflects under a tenth.", "lab_check": "We found no usable measurement of what a known amount of an impurity adds to a boundary's resistance. On elemental metals' clean boundaries this method missed its lab check, as in earlier studies, since real polycrystals resisted up to several times as much.", "the_dilute_site": {"about": "In r²SCAN, PBEsol and RPBE, on r²SCAN's structures, scaled to each method's lattice, at a fixed length and at 0 K. A negative energy favours the boundary over the guest's lowest such site in the bulk. That form was also relaxed in a larger cell, of 384 sites, and these energies count from there. In 20 tests, twice the area moved such an energy by about 0.04 eV on average (3 to 6% of the mean size), and by 0.2 eV at most. The lab check above isn't of these energies.", "sort": "in place of Ti", "distance_from_the_boundary's_plane_A": 0.51, "segregation_energy_eV": {"r²SCAN": -2.07, "PBEsol": -1.93, "RPBE": -1.88}}, "by_coverage": [{"guests_per_nm2": 1.4, "guests'_spacing_along_their_rows_and_between_those_A": [8.3, 8.6], "doubts": ["Some of these results are doubtful; see the notes after them."], "results": {"r²SCAN": {"specific_resistance_fOhm_m2": 2.1, "conductance_per_fOhm_m2": 0.2658, "perfect_crystal's_ballistic_conductance_per_fOhm_m2": 0.601, "percent_of_channels_reflected": 55.8, "program's_estimate_of_the_k_sum's_error_in_the_conductance_percent": 0.7}, "PBEsol": {"specific_resistance_fOhm_m2": 2.08, "conductance_per_fOhm_m2": 0.267, "perfect_crystal's_ballistic_conductance_per_fOhm_m2": 0.601, "percent_of_channels_reflected": 55.5, "program's_estimate_of_the_k_sum's_error_in_the_conductance_percent": 0.7}, "LAK": {"specific_resistance_fOhm_m2": 2.07, "conductance_per_fOhm_m2": 0.2687, "perfect_crystal's_ballistic_conductance_per_fOhm_m2": 0.605, "percent_of_channels_reflected": 55.6, "program's_estimate_of_the_k_sum's_error_in_the_conductance_percent": 0.7}}, "clean_boundary's_specific_resistance_fOhm_m2": {"r²SCAN": 1.67, "PBEsol": 1.66, "LAK": 1.66}, "added_resistance_fOhm_m2": {"r²SCAN": 0.43, "PBEsol": 0.42, "LAK": 0.41}, "added_as_percent_of_the_clean": {"r²SCAN": 26, "PBEsol": 26, "LAK": 25}, "agreement": "All 3 methods with a value have it raise the resistance, by 25% to 26%.", "in_r²SCAN": {"guest's_neighbours_within_1.25_times_its_shortest_bonds_A": {"Si": [2.72, 2.79, 2.79, 2.81, 2.85, 3.08, 3.21, 3.38], "Ti": [2.84, 2.98, 2.99]}, "widening_over_the_clean_boundary_A": 0.13, "grains'_slide_from_the_start_A": 0.06, "largest_change_in_a_distance_under_3.5_A_from_the_start_A": 0.08, "guest's_Bader_charge_e": 0.17}, "notes_on_the_results": {"doubts": ["In r²SCAN and PBEsol and LAK this cell or the clean one lacks the second, refined self-consistent run, so their difference is less sure."]}}, {"guests_per_nm2": 2.79, "guests'_spacing_along_their_rows_and_between_those_A": [4.8, 7.5], "doubts": ["Some of these results are doubtful; see the notes after them."], "results": {"r²SCAN": {"specific_resistance_fOhm_m2": 2.54, "conductance_per_fOhm_m2": 0.2377, "perfect_crystal's_ballistic_conductance_per_fOhm_m2": 0.6, "percent_of_channels_reflected": 60.4, "program's_estimate_of_the_k_sum's_error_in_the_conductance_percent": 0.7}, "PBEsol": {"specific_resistance_fOhm_m2": 2.57, "conductance_per_fOhm_m2": 0.2361, "perfect_crystal's_ballistic_conductance_per_fOhm_m2": 0.6, "percent_of_channels_reflected": 60.6, "program's_estimate_of_the_k_sum's_error_in_the_conductance_percent": 0.7}, "LAK": {"specific_resistance_fOhm_m2": 2.54, "conductance_per_fOhm_m2": 0.2384, "perfect_crystal's_ballistic_conductance_per_fOhm_m2": 0.604, "percent_of_channels_reflected": 60.5, "program's_estimate_of_the_k_sum's_error_in_the_conductance_percent": 0.7}}, "clean_boundary's_specific_resistance_fOhm_m2": {"r²SCAN": 1.67, "PBEsol": 1.66, "LAK": 1.66}, "added_resistance_fOhm_m2": {"r²SCAN": 0.87, "PBEsol": 0.91, "LAK": 0.88}, "added_as_percent_of_the_clean": {"r²SCAN": 52, "PBEsol": 55, "LAK": 53}, "agreement": "All 3 methods with a value have it raise the resistance, by 52% to 55%.", "in_r²SCAN": {"guest's_neighbours_within_1.25_times_its_shortest_bonds_A": {"Si": [2.72, 2.8, 2.81, 2.81, 2.99, 3.02, 3.07, 3.43], "Ti": [2.8, 2.95, 2.99]}, "widening_over_the_clean_boundary_A": 0.21, "grains'_slide_from_the_start_A": 0.12, "largest_change_in_a_distance_under_3.5_A_from_the_start_A": 0.46, "guest's_Bader_charge_e": 0.13}, "notes_on_the_results": {"doubts": ["In r²SCAN and PBEsol and LAK this cell or the clean one lacks the second, refined self-consistent run, so their difference is less sure."]}}], "the_boundary": {"about": "In r²SCAN, for the clean boundary in the periodic bicrystal. A bond joins unlike atoms within 3.47 Å. An atom is disturbed if its neighbours lie, as a root mean square, over a tenth of the shortest bond from their places in either grain.", "lattice_constants_A": [4.779, 8.228, 8.521], "energy_J_m2": 1.369, "excess_volume_A3_per_A2": 0.21, "repeat's_area_A2": 35.8, "the_boundary's_plane_is": "no mirror or glide plane", "disturbed_atoms_per_nm2": 33.5, "net_bonds_missing_per_nm2": 5.6, "shortest_distances_A": {"bicrystal": {"Si–Si": 2.27, "Si–Ti": 2.44, "Ti–Ti": 3.12}, "bulk": {"Si–Si": 2.52, "Si–Ti": 2.55, "Ti–Ti": 3.19}}}, "structure_at_2.79_guests_per_nm2": {"guest's_place_among_the_atoms_between_counted_from_0": 24, "repeat_in_the_plane_A": [[4.7576, 0.0, 0.0], [-1.1574, 7.5218, 0.0]], "lower_crystal": {"fills_the_heights_below_A": 4.004, "vectors_A": [[-4.7576, 0.0, 0.0], [1.1574, -7.5218, 0.0], [-2.3574, 3.4055, 2.3408]], "atoms_A": [["Ti", 4.774, 3.465, 8.978], ["Ti", 5.953, 2.969, 6.052], ["Si", 8.288, 1.92, 2.746], ["Si", 5.975, 3.027, 3.506], ["Si", 8.354, 1.82, 5.262], ["Si", 3.551, 4.119, 6.842]]}, "atoms_between_A": [["Ti", 3.572, 4.178, 4.297], ["Si", 1.151, 0.709, 4.503], ["Si", 1.172, 5.327, 5.081], ["Si", 3.591, 1.817, 5.245], ["Si", 3.618, 6.433, 5.85], ["Ti", 1.193, 2.971, 6.045], ["Ti", 2.375, 0.057, 6.642], ["Si", 3.546, 4.122, 6.838], ["Si", -0.029, 1.196, 7.406], ["Si", 1.234, 5.228, 7.598], ["Si", 2.423, 2.293, 8.167], ["Ti", 3.612, 6.367, 8.409], ["Ti", 0.011, 3.471, 8.965], ["Si", 2.349, -0.016, 9.203], ["Si", 2.394, 4.598, 9.725], ["Si", 0.025, 1.088, 9.886], ["Si", 0.074, 5.716, 10.623], ["Ti", 2.389, 2.262, 10.714], ["Ti", 2.426, 6.83, 11.402], ["Si", -0.054, 3.344, 11.482], ["Si", 1.17, 0.392, 11.976], ["Si", 1.987, 4.405, 12.184], ["Si", 3.73, 1.553, 12.692], ["Ti", 1.227, 2.454, 13.833], ["Sn", 3.67, 5.753, 13.85], ["Si", 1.285, 7.233, 13.936], ["Si", 3.667, 1.568, 14.995], ["Si", 1.168, 4.733, 15.189], ["Si", 0.979, 0.406, 15.682], ["Ti", 3.539, 3.841, 15.897], ["Ti", 2.363, 6.744, 16.344], ["Si", 1.22, 2.652, 16.606], ["Si", -0.021, 5.632, 17.215], ["Si", 3.462, 1.577, 17.466], ["Si", 2.304, 4.507, 17.992], ["Ti", 1.137, 0.468, 18.184], ["Ti", -0.046, 3.371, 18.745], ["Si", 2.387, 6.815, 18.947], ["Si", 2.345, 2.224, 19.591], ["Si", -0.081, 5.723, 19.742], ["Si", -0.098, 1.114, 20.314], ["Ti", 2.327, 4.588, 20.526], ["Ti", 1.151, 7.487, 21.097], ["Si", -0.022, 3.426, 21.303], ["Si", 3.552, 6.34, 21.9], ["Si", 2.282, 2.319, 22.082], ["Si", 1.107, 5.229, 22.654], ["Ti", -0.07, 1.173, 22.853], ["Ti", 3.509, 4.082, 23.44], ["Si", 2.33, 0.024, 23.647], ["Si", 1.148, 2.933, 24.239], ["Si", 3.485, 6.439, 24.408]], "upper_crystal": {"fills_the_heights_above_A": 24.701, "vectors_A": [[4.7576, 0.0, 0.0], [-1.1574, 7.5218, 0.0], [2.3574, -3.4055, 2.3408]], "atoms_A": [["Ti", -1.249, 4.081, 23.443], ["Ti", -2.428, 4.577, 20.516], ["Si", -4.763, 5.627, 17.21], ["Si", -2.451, 4.52, 17.971], ["Si", -4.829, 5.727, 19.726], ["Si", -0.027, 3.428, 21.306]]}}, "run_times": ["r²SCAN relaxation between two leads, in our DFT code (88 atoms): 13 s on one H200.", "r²SCAN relaxation of a bicrystal and its third vector, in our DFT code (144 atoms): 18 s on one H100.", "r²SCAN relaxation of a bicrystal and its third vector, in our DFT code (144 atoms): 223 s on 32 vCPUs (AMD EPYC 9755).", "r²SCAN relaxation between two leads, in our DFT code, 2 runs (88 to 176 atoms): 127 to 269 s each on 32 vCPUs (AMD EPYC, Intel Xeon).", "r²SCAN transmission in our DFT code, 3 runs (128 to 256 atoms): 1,325 to 3,616 s each on 32 vCPUs (AMD EPYC 9755, Intel Xeon).", "PBEsol transmission in our DFT code (256 atoms): 253 s on one H100.", "LAK transmission in our DFT code (256 atoms): 305 s on one H100.", "PBEsol transmission in our DFT code, 2 runs (128 atoms): 1,153 to 1,454 s each on 32 vCPUs (AMD EPYC 9755, Intel Xeon).", "LAK transmission in our DFT code, 2 runs (128 atoms): 1,376 to 3,132 s each on 32 vCPUs (AMD EPYC, Intel Xeon).", "r²SCAN relaxation of a bicrystal and its third vector, in our DFT code, 2 runs (72 atoms): 75 to 142 s each on 16 vCPUs (Intel Xeon 6975P-C)."]}